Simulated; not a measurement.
{"formula": "Zn3In2F8", "space_group": "C2/m", "property": "Bader charges", "method": {"name": "r²SCAN+rVV10, with Bader's analysis of the density", "program": "our DFT code", "known_error": "In our tests on over 100 crystals, our DFT code's and VASP's mean charges of an element differed by 0.01 e in the median, and by about 0.3 e at most, in perchlorates, where our DFT code's match a calculation with all the electrons."}, "notes": ["A Bader charge is not an oxidation state: in a salt it's usually smaller, and in an alloy it also counts how the atoms share the space.", "Our own script averages the atoms' charges, and gives any maximum of the density on a bond between two like atoms of a non-metal or metalloid to those atoms.", "The remaining notes are on the crystal's structure and ground state.", "The gap of a halide in r²SCAN+rVV10 is typically 25 to 35% too narrow, by our tests."], "structure": {"cell": {"a": 14.21, "b": 6.067, "c": 5.247, "beta": 108.76}, "sites": [["Zn", "2a", 0, 0, 0], ["Zn", "4h", 0, 0.257, 0.5], ["In", "4i", 0.3077, 0, 0.8385], ["F", "4i", 0.0761, 0, 0.399], ["F", "4i", 0.4137, 0, 0.5643], ["F", "8j", 0.0788, 0.2413, 0.8953]], "relaxed_in": "r²SCAN+rVV10", "starting_structure": "a calculated one from the Alexandria database"}, "values": {"mean_charges_e": {"Zn": 1.5, "In": 0.9, "F": -0.79}, "mean_basin_volumes_Å3": {"Zn": 8.6, "In": 35.0, "F": 14.6}}, "ground_state": {"method": "r²SCAN+rVV10", "program": "our DFT code", "energy_above_hull_meV_per_atom": 62, "magnetic_order": "none"}, "run_times": {"this_property": ["Our DFT code, r²SCAN+rVV10 single point with Bader charges (13 atoms, 200 k-points): 11 s on 16 vCPUs (AMD EPYC)."]}}